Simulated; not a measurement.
{"formula": "MgMoN2", "space_group": "P6_3/mmc", "property": "Bader charges", "method": {"name": "r²SCAN, with Bader's analysis of the density", "program": "our DFT code", "known_error": "In our tests on over 100 crystals, our DFT code's and VASP's mean charges of an element differed by 0.01 e in the median, and by about 0.3 e at most, in perchlorates, where our DFT code's match a calculation with all the electrons."}, "notes": ["A Bader charge is not an oxidation state: in a salt it's usually smaller, and in an alloy it also counts how the atoms share the space.", "Our own script averages the atoms' charges, and gives any maximum of the density on a bond between two like atoms of a non-metal or metalloid to those atoms."], "structure": {"cell": {"a": 2.909, "c": 10.527}, "sites": [["Mg", "2a", 0, 0, 0], ["Mo", "2c", "1/3", "2/3", 0.25], ["N", "4f", "1/3", "2/3", 0.6275]], "relaxed_in": "r²SCAN", "starting_structure": "a measured one from the Crystallography Open Database"}, "values": {"mean_charges_e": {"Mg": 1.72, "Mo": 1.71, "N": -1.72}, "mean_basin_volumes_Å3": {"Mg": 4.4, "Mo": 10.6, "N": 11.8}}, "ground_state": {"method": "r²SCAN", "program": "our DFT code", "energy_above_hull_meV_per_atom": 0, "magnetic_order": "none"}, "notes_on_the_results": {"notes": ["The remaining notes are on the crystal's structure and ground state.", "At its size, the gap in r²SCAN is typically 20 to 40% too narrow, by our tests, and can be under half the real one."]}, "run_times": {"this_property": ["Our DFT code, r²SCAN single point with Bader charges (8 atoms, 676 k-points): 11 s on 4 vCPUs (Intel Xeon)."]}}